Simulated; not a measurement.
{"formula": "Sc8Si3Te4Se", "space_group": "R-3m", "property": "Bader charges", "method": {"name": "r²SCAN, with Bader's analysis of the density", "program": "our DFT code", "known_error": "In our tests on over 100 crystals, our DFT code's and VASP's mean charges of an element differed by 0.01 e in the median, and by about 0.3 e at most, in perchlorates, where our DFT code's match a calculation with all the electrons."}, "notes": ["A Bader charge is not an oxidation state: in a salt it's usually smaller, and in an alloy it also counts how the atoms share the space.", "Our own script averages the atoms' charges, and gives any maximum of the density on a bond between two like atoms of a non-metal or metalloid to those atoms.", "Electrons between the atoms, as in an electride, count as an atom's unless the density has a maximum there.", "The values leave out spin–orbit coupling."], "values": {"mean_charges_e": {"Sc": 1.59, "Si": -1.99, "Te": -1.32, "Se": -1.48}, "mean_basin_volumes_Å3": {"Sc": 11.9, "Si": 31.7, "Te": 37.0, "Se": 30.4}}, "structure": {"cell": {"a": 7.986, "c": 20.032}, "sites": [["Sc", "6c", 0, 0, 0.239], ["Sc", "18h", 0.1617, 0.8383, 0.0948], ["Si", "9d", 0.5, 0, 0.5], ["Te", "3a", 0, 0, 0], ["Te", "9e", 0.5, 0, 0], ["Se", "3b", 0, 0, 0.5]], "relaxed_in": "r²SCAN", "starting_structure": "a calculated one from the Alexandria database"}, "ground_state": {"method": "r²SCAN", "program": "our DFT code", "energy_above_hull_meV_per_atom": 7, "magnetic_order": "none"}, "run_times": {"this_property": ["Our DFT code, r²SCAN single point with Bader charges (16 atoms, 700 k-points): 22 s on 16 vCPUs (AMD EPYC)."]}}